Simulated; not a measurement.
{"formula": "Sr5MgIn4", "space_group": "P4/mmm", "property": "Bader charges", "method": {"name": "r²SCAN, with Bader's analysis of the density", "program": "our DFT code", "known_error": "In our tests on over 100 crystals, our DFT code's and VASP's mean charges of an element differed by 0.01 e in the median, and by about 0.3 e at most, in perchlorates, where our DFT code's match a calculation with all the electrons."}, "notes": ["Sites are numbered by element in the order of the structure's list, and are given only where an element's atoms differ by 0.05 e or more.", "A Bader charge is not an oxidation state: in a salt it's usually smaller, and in an alloy it also counts how the atoms share the space.", "Our own script averages the atoms' charges, and gives any maximum of the density on a bond between two like atoms of a non-metal or metalloid to those atoms.", "Electrons between the atoms, as in an electride, count as an atom's unless the density has a maximum there."], "values": {"mean_charges_e": {"Sr": 1.25, "Mg": -0.9, "In": -1.34}, "charges_of_unlike_sites_e": {"Sr1": 1.27, "Sr2": 1.28, "Sr3": 1.22, "In1": -1.27, "In2": -1.42}, "mean_basin_volumes_Å3": {"Sr": 22.6, "Mg": 44.1, "In": 45.9}}, "structure": {"cell": {"a": 4.081, "c": 20.441}, "sites": [["Sr", "1a", 0, 0, 0], ["Sr", "2g", 0, 0, 0.1967], ["Sr", "2g", 0, 0, 0.3923], ["Mg", "1d", 0.5, 0.5, 0.5], ["In", "2h", 0.5, 0.5, 0.0978], ["In", "2h", 0.5, 0.5, 0.2966]], "relaxed_in": "r²SCAN", "starting_structure": "a calculated one from the Alexandria database"}, "ground_state": {"method": "r²SCAN", "program": "our DFT code", "energy_above_hull_meV_per_atom": 38, "magnetic_order": "none"}, "run_times": {"this_property": ["Our DFT code, r²SCAN single point with Bader charges (10 atoms, 288 k-points): 28 s on 4 vCPUs (AMD EPYC)."]}}